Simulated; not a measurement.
{"formula": "ZrTi2Ni2Pd2As4", "space_group": "Pm", "property": "band gap", "method": {"name": "HSE06, without phonons or spin–orbit coupling", "program": "dft", "known_error": "In our tests HSE06 closed several narrow gaps, of up to 0.3 eV, and an optical one of 0.75 eV. A zero can also be false where the real crystal has a lower symmetry."}, "values": {"band_gap_eV": 0.0}, "structure": {"cell": {"a": 6.422, "b": 3.778, "c": 7.311, "beta": 90.25}, "sites": [["Zr", "1a", 0, 0, 0], ["Ti", "1a", 0.4936, 0, 0.8685], ["Ti", "1b", 0.9278, 0.5, 0.3863], ["Ni", "1a", 0.0849, 0, 0.6343], ["Ni", "1b", 0.8443, 0.5, 0.7438], ["Pd", "1a", 0.6063, 0, 0.2645], ["Pd", "1b", 0.3095, 0.5, 0.1285], ["As", "1a", 0.2051, 0, 0.3373], ["As", "1a", 0.7089, 0, 0.5856], ["As", "1b", 0.2259, 0.5, 0.7811], ["As", "1b", 0.7065, 0.5, 0.0512]], "relaxed_in": "r²SCAN", "starting_structure": "a calculated one from the Open Quantum Materials Database"}, "ground_state": {"method": "r²SCAN", "program": "dft", "energy_above_hull_meV_per_atom": 20, "band_gap_eV": 0.0, "magnetic_order": "none"}, "notes_on_the_results": {"notes": ["The valence and conduction bands overlap, by at least 0.39 eV."]}, "run_times": {"this_property": ["HSE06 single point with band energies (11 atoms, 105 k-points, bands at 16 k-points): 49 s on 16 vCPUs (AMD EPYC)."]}}